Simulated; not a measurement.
{"formula": "Ca2MgO3", "space_group": "P-3m1", "property": "point defect", "of": {"defect": "Cl on O's site", "site": ["O", "2d", "1/3", "2/3", 0.8536]}, "method": {"name": "HSE06 supercell at one k-point, with the atoms held where r²SCAN left them after a search in PBEsol, and corrected for its size", "program": "VASP 6.6.1, with our DFT code for the band gap and the permittivities, and pydefect 0.10.1 for the correction", "known_error": "Twenty donors' levels were 0.13 eV from measured ones on average, but the eight deeper than 0.1 eV were 0.3 off and the worst 1.2."}, "notes": ["Charges from +1 to −1 were calculated, in a supercell of 54 atoms whose images lie 9.8 Å apart. There, at one mean-value k-point, away from Γ, VASP relaxed eleven defect structures with PBEsol, and then, with r²SCAN, the best at each charge that the defect held. A relaxation stops, often at its first step in the second functional, once it is predicted to gain under 4 meV more in the first or 8 meV in the second, and that gain is counted. One that runs out of steps may have up to 50 meV left. The size correction (after Kumagai and Oba) uses a static permittivity of 13.2 to 13.9 by axis. Of two sites it is on the one that is lowest at a charge of +1, by 0.32 eV in PBEsol. Its other charges were started only there, and on another site its levels may differ.", "Only the nearest neighbours are listed, so longer bonds may be left out.", "The remaining notes are on the crystal's structure and ground state.", "The gap in r²SCAN is typically 20 to 30% too narrow, by our tests."], "caution": "Some of these results are doubtful; see the notes after them.", "values": {"host_band_gap_eV": 5.73, "stable_charges": [1, 0], "transition_levels": [{"charges": "+1/0", "above_valence_band_eV": 5.68, "below_conduction_band_eV": 0.05, "kind": "shallow donor"}]}, "structure": {"cell": {"a": 3.257, "c": 7.999}, "sites": [["Ca", "2d", "1/3", "2/3", 0.323], ["Mg", "1a", 0, 0, 0], ["O", "1b", 0, 0, 0.5], ["O", "2d", "1/3", "2/3", 0.8536]], "relaxed_in": "r²SCAN", "starting_structure": "a calculated one from the Open Quantum Materials Database"}, "ground_state": {"method": "r²SCAN", "program": "our DFT code", "energy_above_hull_meV_per_atom": 80, "magnetic_order": "none"}, "notes_on_the_results": {"notes": ["VASP then ran HSE06 on two of the defect's structures and on the perfect cell, with the atoms held. Those are the states that were stable in r²SCAN or might become so, and the hybrid hasn't tested any other charge. The valence-band top is the perfect cell's highest level, moved by r²SCAN's step from its k-point to the true top, and the gap of 5.7 eV is HSE06's by our DFT code.", "As the Fermi level rises through the gap, the defect's charge goes from +1 to 0. (+1/0) is shallow: no deeper state of its electron was found, and a hydrogen-like model with a calculated band mass of 0.69 free-electron masses binds it by roughly 0.05 eV. No negative state was found to be stable in the gap.", "Counting from the valence-band top, the study from r²SCAN's energies, in the same gap, has (+1/0) shallow, about 0.05 eV from the conduction-band bottom by a hydrogen-like model.", "At a charge of +1, it has 3 Mg at 2.43 Å, 3 Ca at 2.59 Å and 3 O at 2.95 Å, where O had 3 Mg at 2.22 Å, 3 Ca at 2.35 Å and 3 O at 3.00 Å.", "In HSE06 some of the charge is in a band at a charge of 0, so that state is left out.", "At a charge of −1 the extra electrons spread widely from each of the search's usual starting structures that settled in PBEsol, whose conduction band lies too low. So four distorted starting structures were relaxed again at a k-point where that band lies 0.17 eV higher. None gave a settled structure with those electrons localised in the gap. A DX centre isn't ruled out.", "These further numbers aren't settled. A state at a charge of 0 isn't counted, since some of the charge is in a band. If it is counted, then by HSE06's own states, at +1 and 0, (+1/0) lies 0.24 eV below the conduction-band bottom. The energy of so spread an electron depends on the cell. At its one k-point, the perfect crystal's lowest empty level lies 0.27 eV above the conduction-band bottom, and the electron gains up to 0.20 eV by exchange with itself.", "A shallow level's depth isn't the hybrid's own, since the model takes its mass and permittivity from the study in r²SCAN. HSE06 often makes so wide a gap too narrow, by a few tenths of an eV or, in the widest, by over 2 eV, so levels may lie further from one edge or both than is given, and one just inside the true gap may be missed."]}, "run_times": {"this_property": ["Our DFT code, r²SCAN single point (6 atoms, 144 k-points): 2 s on 4 vCPUs (Intel Xeon 6975P-C).", "Our DFT code, HSE06 single point with band energies (6 atoms, 72 k-points, bands at 1 k-point): 7 s on 16 vCPUs (AMD EPYC).", "Our DFT code, r²SCAN single point with band energies (6 atoms, 243 k-points, bands at 4 k-points): 4 s on 4 vCPUs (Intel Xeon 6975P-C).", "Our DFT code, r²SCAN DFPT Γ-point phonons, permittivity and Born charges with their ground state (6 atoms, 144 k-points, further k-points of its own for the field's response): 19 s on 4 vCPUs (AMD EPYC).", "pydefect, finite-size charge corrections, 11 runs: 2 to 3 s each on 4 vCPUs (Intel Xeon), summing to 26 s.", "Its runs, timed or not, include those on the perfect crystal, and the semilocal search for the defect's structures."]}}